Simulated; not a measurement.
{"formula": "K2PbI4", "space_group": "Cmmm", "property": "effective masses", "method": {"name": "r²SCAN+rVV10 without spin–orbit coupling or phonons, as the bare bands' conductivity masses, averaged over each edge's carriers at 300 K", "program": "The DFT code and BoltzTraP2 26.3.1", "known_error": "Without spin–orbit coupling, masses in compounds of Tl, Pb, Bi, Po or At can be far off, and in our tests on two lead chalcogenides were about four times the measured ones or more."}, "notes": ["A carrier's mass is the harmonic mean over directions.", "The distance to the next band is the least at one k-point, among the states within 0.1 eV of the edge.", "Spin–orbit coupling on its heavy atoms can change the masses markedly.", "Coordinates of k are in the reciprocal axes of the conventional cell.", "The remaining notes are on the crystal's structure and ground state.", "Without spin–orbit coupling, the gap in r²SCAN+rVV10 of a halide of Tl or Pb is typically about 10% too narrow.", "With spin–orbit coupling a gap in r²SCAN+rVV10 is usually too narrow, so it needn't be nearer the real one than the gap without."], "caution": "Some of these results are doubtful; see the notes after them.", "structure": {"cell": {"a": 10.011, "b": 13.848, "c": 4.739}, "sites": [["K", "4e", 0.25, 0.25, 0], ["Pb", "2c", 0.5, 0, 0.5], ["I", "4g", 0.2752, 0, 0], ["I", "4j", 0, 0.2656, 0.5]], "relaxed_in": "r²SCAN+rVV10", "starting_structure": "a calculated one from the Alexandria database"}, "values": {"electron_mass_mₑ": 0.67, "electron_masses_by_direction_mₑ": {"along c": 0.27, "along a": 2.4, "along b": 3.3}, "electron_density_of_states_mass_mₑ": 1.9, "effective_density_of_conduction_states_at_300_K_per_cm3": 6.8e+19, "conduction_bottom_at": "zone-boundary point k = (0.5, 0.5, 0)", "distance_to_the_next_conduction_band_eV": 0.66, "hole_mass_mₑ": 2.5, "hole_masses_by_direction_mₑ": {"along c": 1.3, "along b": 3.7, "along a": 5.7}, "hole_density_of_states_mass_mₑ": 8.4, "effective_density_of_valence_states_at_300_K_per_cm3": 6.1e+20, "valence_top_at": "zone-boundary point k = (0, 0, 0.5)", "distance_to_the_next_valence_band_eV": 0.42}, "ground_state": {"method": "r²SCAN+rVV10", "program": "dft", "energy_above_hull_meV_per_atom": 18, "magnetic_order": "none"}, "notes_on_the_results": {"notes": ["With spin–orbit coupling the conduction bottom is at Γ, so the electrons' masses may differ from these.", "The remaining notes are on the crystal's structure and ground state.", "Another structure of this formula, one built by analogy with a form of Rb₂PbI₄, in space group Pbam, lies 16 meV per atom below the crystal."]}, "run_times": {"this_property": ["r²SCAN+rVV10 single point with band energies (7 atoms, 32 k-points, bands at 36 k-points): 22 s on 4 vCPUs (Intel Xeon).", "r²SCAN+rVV10 single point with band energies, 5 runs (7 atoms, 32 k-points): from 10 s (bands at 320 k-points) to 33 s (bands at 252 k-points) on 16 vCPUs (Intel Xeon), summing to 87 s.", "BoltzTraP2, band interpolation and Boltzmann transport (7 atoms, 3 bands, 561 irreducible k-points): 11 s on 4 vCPUs (Intel Xeon).", "Together these used 25 vCPU-minutes."]}}